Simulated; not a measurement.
{"material": "amorphous Sb₅₆Se₄₄", "nominal_atomic_percent": {"Sb": 56.0, "Se": 44.0}, "how_its_cells_were_made": "A learned potential (a NEP) cooled 6 melts of about 100 atoms (starting temperature 1200 K) at 0.7 K/ps, under 0.3 GPa, and another, PET-MAD, annealed them. VASP, in r²SCAN+rVV10 without spin, then relaxed each glass's atoms and volume at 0 K. The melts were cooled under a load, which was chosen to bring six trial glasses near their measured densities. So fast a quench leaves more disorder than a real glass has, and the composition may really crystallise or unmix.", "cell": "Number 1 of 6. One cell's values scatter about the glass's.", "atoms_in_the_cell": {"Sb": 56, "Se": 44}, "structure": {"method": "A learned potential's quench, last relaxed in r²SCAN+rVV10 by our DFT code.", "cubic_cell_side_angstrom": 14.533, "positions_angstrom": {"Sb": [[7.21, 5.55, 14.33], [2.68, 14.01, 13.74], [13.72, 8.62, 1.5], [9.2, 0.48, 4.5], [4.99, 0.29, 12.24], [3.99, 4.23, 12.61], [10.44, 14.25, 14.33], [5.8, 2.93, 4.56], [10.86, 7.17, 12.76], [10.33, 9.24, 5.39], [8.59, 12.86, 2.44], [11.06, 11.93, 11.15], [4.54, 8.49, 7.79], [4.72, 11.37, 0.67], [4.77, 2.6, 1.72], [6.6, 10.41, 7.46], [1.92, 11.31, 7.62], [4.46, 4.95, 8.56], [9.58, 1.97, 12.68], [6.1, 2.53, 13.7], [7.68, 2.51, 9.04], [11.74, 9.65, 14.06], [10.46, 10.82, 8.47], [0.99, 9.17, 5.4], [8.33, 6.37, 8.61], [1.56, 5.47, 5.7], [3.33, 1.41, 5.04], [12.94, 12.92, 6.23], [10.86, 6.33, 2.42], [11.16, 2.34, 1.47], [11.42, 4.09, 9.66], [0.49, 6.82, 12.42], [3.66, 6.66, 2.59], [12.37, 7.34, 4.68], [4.39, 11.8, 10.93], [2.84, 9.67, 9.74], [8.94, 5.29, 4.42], [13.44, 10.38, 11.87], [14.42, 1.7, 6.58], [3.69, 9.72, 4.48], [2.26, 11.16, 2.42], [0.87, 3.48, 10.17], [2.48, 4.28, 1.32], [6.69, 12.98, 13.66], [2.01, 13.91, 9.0], [7.5, 9.23, 11.97], [0.64, 0.39, 2.41], [11.99, 12.64, 2.45], [9.23, 11.27, 13.35], [6.91, 9.48, 3.48], [1.31, 2.95, 3.59], [4.42, 12.09, 6.39], [13.09, 14.15, 13.29], [14.12, 1.92, 0.17], [10.67, 0.05, 9.43], [11.53, 4.78, 5.7]], "Se": [[2.38, 2.39, 7.31], [13.92, 4.5, 12.07], [4.59, 13.76, 8.74], [9.64, 8.34, 10.73], [13.7, 6.39, 0.18], [7.12, 11.16, 9.92], [3.6, 0.3, 1.77], [13.8, 12.33, 0.63], [8.7, 7.74, 14.28], [3.98, 10.11, 13.08], [7.35, 0.1, 0.96], [9.68, 13.01, 7.32], [8.32, 0.25, 10.68], [9.54, 9.64, 2.92], [13.08, 10.89, 7.93], [5.05, 6.51, 13.19], [6.77, 0.62, 5.38], [0.86, 13.75, 5.66], [1.01, 6.9, 3.57], [12.61, 0.43, 3.48], [8.39, 7.52, 5.82], [1.77, 12.71, 11.34], [6.13, 9.24, 1.02], [13.21, 11.06, 4.14], [8.9, 2.5, 2.87], [13.24, 7.96, 10.82], [10.97, 6.18, 8.03], [10.34, 4.11, 14.32], [10.23, 2.37, 7.93], [13.46, 0.24, 8.49], [8.56, 4.44, 10.63], [1.61, 9.23, 0.77], [2.22, 5.66, 10.04], [12.43, 4.27, 2.97], [1.7, 1.78, 13.16], [4.99, 3.12, 10.33], [11.89, 1.73, 11.44], [6.4, 12.05, 3.59], [7.11, 4.5, 7.12], [13.78, 4.07, 8.2], [1.16, 7.5, 7.36], [6.43, 5.67, 2.25], [5.55, 7.01, 9.74], [4.1, 5.66, 5.0]]}}, "density": {"method": "The volume that VASP's r²SCAN+rVV10 gave after the learned potential's quench.", "known_error": "It was about 4% under the measured density in 32 chalcogenide glasses and films.", "g_per_cm3": 5.57}, "thermal_conductivity": {"method": "Calculated by the harmonic theory of Allen and Feldman, in r²SCAN+rVV10 without spin, by our plane-wave PAW DFT code. That relaxed the cell's atoms again at its volume, to 0.003 eV/Å, and found its force constants by perturbation theory, at 300 eV and Γ. They were interpolated to 4×4×4 wavevectors. The long-ranged forces of the Born charges are left out in this cell, where the filled and empty levels at that k-point, which may be a defect's, lie within 0.5 eV, and the levels there are smeared by 0.05 eV. A mode's diffusivity sums its couplings to the others by the heat flux, and we gave that sum's delta function a Gaussian's standard deviation of 0.33 meV, which is four spacings of the lower half of the modes. The modes have Bose–Einstein statistics, and the structure is frozen at every temperature. Anharmonicity, the long free paths of sound waves, any electrons' heat and a film's interfaces are left out.", "known_error": "It usually reads low, and it failed its check on changes. For about 35 chalcogenide glasses and films at room temperature, it gave a median of about 0.75 of the measured value, and 0.6 to 1.15 for eight in ten. Most bulk selenides read about 0.7, as did Ge₂Sb₂Te₅, the best-measured film, while one laboratory's films and two Te-rich glasses mostly read high. It followed the changes among bulk Ge–Ga–Se glasses, but among like tellurides it did worse than assuming none. Other temperatures are unchecked, and many such glasses soften or crystallise below 600 K.", "at_300_k_w_per_m_k": 0.172, "along_x_y_and_z_at_300_k_w_per_m_k": [0.176, 0.169, 0.171], "by_temperature_w_per_m_k": {"100 K": 0.158, "150 K": 0.166, "200 K": 0.17, "250 K": 0.171, "300 K": 0.172, "400 K": 0.173, "500 K": 0.173, "600 K": 0.174}}, "run_times": ["r²SCAN+rVV10 relaxation, perturbation theory and Allen–Feldman sums in our DFT code (100 atoms): 1,001 s on 16 vCPUs (AMD EPYC)."]}